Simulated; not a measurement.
{"property": "formation energy and charge levels of a defect in a 2D semiconductor or insulator", "host": "monolayer PdSe₂ (pentagonal)", "formula": "PdSe2", "defect": "a vacancy on a site of Pd", "symbol": "v_Pd", "series": ["Atoms on a site of Pd, in monolayer PdSe₂, with what is put in changing", "Monolayers with a vacancy on the site of a cation, with the host changing"], "method": "Plane-wave PAW DFT in our DFT code, on a free-standing monolayer that repeats only in its plane, with no symmetry and no vibrations. r²SCAN+rVV10 made 66 rough relaxations in a cell of 48 sites at one k-point, from different sites, remade bonds, random moves and net spins, and from the lowest neutral shapes among 120 relaxations in the learned potential PET-MAD and in another. r²SCAN+rVV10 relaxed the lowest few at each charge in the main cell of 72 sites at Γ, and HSE06, which has no dispersion here, relaxed the lowest few of those, and each charge's shape at the next. r²SCAN+rVV10 also tried HSE06's lowest. rev-vdW-DF2 relaxed only r²SCAN+rVV10's lowest, or failing that HSE06's. Each of these three functionals has its own lattice, which is held. Forces were brought under 0.025 eV/Å. The charges from −2 to +2 were tried. The screened hybrid is a single point on HSE06's structure. It is r²SCAN with a share of exact exchange that follows the sheet's calculated screening, from 7% at short range to 100% at long range. Spin–orbit coupling is only in the values that name it, which are single points with any moment along the normal. Each listed charge's lowest state in the main cell was tested by our DFT code's search for lower electronic states. A charged cell is corrected to a lone defect by our own form of the dielectric-slab correction (after Komsa and others, Phys. Rev. X 4, 031044), with r²SCAN+rVV10's static polarisabilities and the far atoms' potentials.", "lab_check_and_known_error": "This kind missed its lab check for levels, sites and ionisation energies, and passed it for the type of doping. The levels were measured by tunnelling in Mo and W dichalcogenides on substrates, while these sheets are free, and are themselves uncertain by 0.1 to 0.35 eV. With spin–orbit shifts added, HSE06's one-electron levels missed 21 measured depths by 0.30 eV on average (14% of the gap, against a mark of 10%), mostly by being shallower, and ordered 87% of clearly different pairs rightly. Its charge transition levels missed 12 by 0.29 eV (15%), the screened hybrid's by 0.27 (14%), and both ordered only 55% rightly. HSE06 had the measured type of doping in 24 of 26 cases, and the site, shape or spin in 10 of 14, some of them measured on thicker crystals, and two hosts' ionisation energies missed by 3% on average. Before doubtful measurements were set aside those were 25 of 29, 10 of 15 and, for three hosts, 6%. No formation energy was checked against a measurement. In r²SCAN+rVV10, and mostly in Mo and W dichalcogenides, a cell about twice as large moved formation energies and levels by 0.02 eV on average (under 1% of the mean energy or gap), though a shallow carrier's can move by 0.2. In that functional VASP repeated 49 formation energies to 0.02 eV on average (0.7% of their mean size), and 99 levels to under 0.01 eV (0.3% of the gap). In 59 cases from across this kind, a search with three times the starts found an HSE06 state that was over 0.1 eV lower (4% of a typical gap) at 10 of 195 charges, by up to 0.85 eV, though at none in a Mo or W dichalcogenide.", "definitions": "A defect counts as named while its guests stay near their sites and no other atom leaves its own by most of a bond. Other defects of the same atoms, such as swaps, weren't searched in full. Charge transition levels are thermodynamic, between the lowest shapes and spins found at each charge, and include the weakly screened energy of charging a sheet in vacuum. Of the band gaps, only the screened hybrid's and G₀W₀'s have that energy too, so a level just beyond another method's edge (a negative depth) can be inside a free sheet's gap. The screened hybrid's depths can be a few tenths of an eV too large, as its gap is mostly wider than G₀W₀'s and lacks spin–orbit coupling. A substrate or a dielectric would narrow the gap, and make donors and acceptors shallower. A carrier spreads over the cell if its mean weight on the outer half of the atoms is over 60% of that on all. A charge that is only such a carrier isn't counted, and a method that doesn't hold a charge has no value for its levels. A defect that is positive at mid-gap acts as a donor, and one that is negative as an acceptor, while a neutral one may still be a deep trap. There two charges are given where a level lies within 0.1 eV, and a neutral defect's spread carrier counts as given up. The screening length is 2π times the in-plane polarisability. One-electron levels are Kohn–Sham eigenvalues above that method's valence band, aligned by the far atoms with no charge correction. They're among the ten bands on either side of the last filled one, less those that spread over the cell. Without spin or spin–orbit coupling each holds two electrons. HSE06's solid reservoirs have r²SCAN+rVV10's cells, which are scaled to its own minimum unless they hold layers, chains or molecules. In a limit that is rich in one of the host's elements, the monolayer sets the other's, and no further compound is considered. A method in which the monolayer is unstable against its elements has no such limits. Heights count from the bent sheet, and nearest atoms are in Å from the defect's middle, with z along the normal. Moments are Hirshfeld's. A small v is a vacancy.", "notes": ["HSE06 suits metals poorly, so its formation energies that rest on metallic Pd are less sure, though the levels don't rest on that. In HSE06, r²SCAN+rVV10 and rev-vdW-DF2 that metal has a cohesion of about 3.0, 4.4 and 4.0 eV an atom.", "v_Pd(+1) has opposed moments in HSE06, which favours them, so it may be a broken-symmetry stand-in for the true spin state. Its largest moment is 0.4 μB there, and 0.1 in r²SCAN+rVV10.", "v_Pd(0) has opposed moments in HSE06, which favours them, so it may be a broken-symmetry stand-in for the true spin state. Its largest moment is 0.3 μB there, and 0.0 in r²SCAN+rVV10.", "In r²SCAN+rVV10 the level to the charge +2 lies well inside the valence band, and isn't listed.", "In the screened hybrid the charge -2 is stable over less than 0.15 eV, which is within the method's error."], "host_values": {"lattice_constants_Å": {"HSE06": [5.681, 5.846], "r²SCAN+rVV10": [5.642, 5.846], "rev-vdW-DF2": [5.678, 5.882]}, "bonds_in_HSE06_Å": {"Se–Se": [2.37], "Pd–Se": [2.43, 2.44]}, "band_gap_eV": {"HSE06": 2.21, "screened hybrid": 2.8, "r²SCAN+rVV10": 1.61, "rev-vdW-DF2": 1.39, "r²SCAN+rVV10 with spin–orbit coupling": 1.6, "G₀W₀ from r²SCAN, on HSE06's structure": 2.54}, "valence_band_from_the_vacuum_eV": {"HSE06": -5.97, "screened hybrid": -6.3, "r²SCAN+rVV10": -5.61, "rev-vdW-DF2": -5.6, "r²SCAN+rVV10 with spin–orbit coupling": -5.61}, "static_screening_length_in_r²SCAN+rVV10_Å": 28.5, "formation_energy_eV_per_formula_unit": {"HSE06": -1.3, "r²SCAN+rVV10": -0.51, "rev-vdW-DF2": -0.38}}, "formation_energy_when_neutral_eV": {"from fcc Pd": {"HSE06": 2.98, "r²SCAN+rVV10": 2.18, "rev-vdW-DF2": 1.88}, "Se-rich": {"HSE06": 1.67, "r²SCAN+rVV10": 1.67, "rev-vdW-DF2": 1.5}, "Pd-rich": {"HSE06": 2.98, "r²SCAN+rVV10": 2.18, "rev-vdW-DF2": 1.88}}, "charge_with_the_Fermi_level_at_mid_gap": {"HSE06": "0", "screened hybrid": "0", "r²SCAN+rVV10": "0", "rev-vdW-DF2": "0"}, "charges_stable_within_the_gap": {"HSE06": [0, -1], "screened hybrid": [1, 0, -1, -2]}, "charge_transition_levels": [{"transition": "(+1/0)", "from_the_vacuum_eV": {"HSE06": -6.13, "screened hybrid": -6.11, "r²SCAN+rVV10": -5.92, "rev-vdW-DF2": -5.92, "r²SCAN+rVV10 with spin–orbit coupling": -5.92}, "above_the_valence_band_eV": {"HSE06": -0.15, "screened hybrid": 0.19, "r²SCAN+rVV10": -0.31, "rev-vdW-DF2": -0.33, "r²SCAN+rVV10 with spin–orbit coupling": -0.31}, "below_the_conduction_band_eV": {"HSE06": 2.36, "screened hybrid": 2.61, "r²SCAN+rVV10": 1.92, "rev-vdW-DF2": 1.72, "r²SCAN+rVV10 with spin–orbit coupling": 1.91}}, {"transition": "(0/-1)", "from_the_vacuum_eV": {"HSE06": -4.74, "screened hybrid": -4.77, "r²SCAN+rVV10": -4.62, "rev-vdW-DF2": -4.62, "r²SCAN+rVV10 with spin–orbit coupling": -4.62}, "above_the_valence_band_eV": {"HSE06": 1.23, "screened hybrid": 1.53, "r²SCAN+rVV10": 0.99, "rev-vdW-DF2": 0.98, "r²SCAN+rVV10 with spin–orbit coupling": 0.99}, "below_the_conduction_band_eV": {"HSE06": 0.98, "screened hybrid": 1.27, "r²SCAN+rVV10": 0.62, "rev-vdW-DF2": 0.41, "r²SCAN+rVV10 with spin–orbit coupling": 0.61}}, {"transition": "(-1/-2)", "from_the_vacuum_eV": {"HSE06": -3.54, "screened hybrid": -3.57, "r²SCAN+rVV10": -3.48, "rev-vdW-DF2": -3.55, "r²SCAN+rVV10 with spin–orbit coupling": -3.48}, "above_the_valence_band_eV": {"HSE06": 2.44, "screened hybrid": 2.73, "r²SCAN+rVV10": 2.14, "rev-vdW-DF2": 2.05, "r²SCAN+rVV10 with spin–orbit coupling": 2.13}, "below_the_conduction_band_eV": {"HSE06": -0.23, "screened hybrid": 0.07, "r²SCAN+rVV10": -0.53, "rev-vdW-DF2": -0.65, "r²SCAN+rVV10 with spin–orbit coupling": -0.53}}], "agreement_of_the_methods": "HSE06, r²SCAN+rVV10 and rev-vdW-DF2 agree on the sign of the formation energy from the elements, and span 1.10 eV, or 37% of the largest. HSE06, screened hybrid, r²SCAN+rVV10 and rev-vdW-DF2 agree on its charge at mid-gap. From the vacuum, the 4 functionals' (+1/0) levels span 0.21 eV, or 9% of HSE06's gap. From the vacuum, the 4 functionals' (0/-1) levels span 0.15 eV, or 7% of HSE06's gap. From the vacuum, the 4 functionals' (-1/-2) levels span 0.09 eV, or 4% of HSE06's gap.", "states": [{"charge": 1, "method": "HSE06", "net_spin_μB": 1, "structure": "A site of Pd is empty, and around it Se–Se is 3.22, 3.24, 3.28 and 3.36 Å, against 3.33 and 3.55 Å in the perfect sheet. The sheet bends by 0.1 Å across the cell.", "largest_moments_μB": ["Se 0.43", "Se -0.40", "Se 0.31", "Se 0.22", "Se 0.16", "Se -0.11", "Pd 0.06"], "one_electron_levels_in_the_gap_eV": {"HSE06": ["0.58: up, empty, 84% on Se, 16% on Pd", "2.11: up, empty, 57% on Se, 43% on Pd", "2.15: up, empty, 62% on Se, 38% on Pd", "0.51: down, empty, 80% on Se, 20% on Pd", "0.95: down, empty, 84% on Se, 16% on Pd", "2.14 (×2): down, empty, 60% on Se, 41% on Pd"], "r²SCAN+rVV10 with spin–orbit coupling": ["0.12: empty", "0.34: empty", "0.47: empty", "1.60: empty"]}, "charge_correction_eV": 0.64, "nearest_atoms": ["Se -2.05 -0.72 0.43", "Se 2.13 0.73 -0.54", "Se -0.61 2.18 0.54", "Se 0.56 -2.24 -0.68", "Se 3.41 -0.69 0.74", "Se -3.42 0.68 -0.86"], "next_states_found": [{"higher_by_eV": {"HSE06": 0.05}, "net_spin_μB": 3, "structure": "A site of Pd is empty, and around it Se–Se is 3.33, 3.35, 3.52 and 3.56 Å, against 3.33 and 3.55 Å in the perfect sheet."}]}, {"charge": 0, "method": "HSE06", "net_spin_μB": 0, "structure": "A site of Pd is empty, and around it Se–Se is 3.20 (×2) and 3.25 (×2) Å, against 3.33 and 3.55 Å in the perfect sheet. The sheet bends by 0.2 Å across the cell.", "largest_moments_μB": ["Se 0.33", "Se -0.33", "Se -0.20", "Se 0.20"], "one_electron_levels_in_the_gap_eV": {"HSE06": ["0.06: up, filled, 78% on Se, 22% on Pd", "0.11: up, filled, 78% on Se, 22% on Pd", "1.04: up, empty, 84% on Se, 16% on Pd", "0.06: down, filled, 78% on Se, 22% on Pd", "0.11: down, filled, 78% on Se, 22% on Pd", "1.04: down, empty, 84% on Se, 16% on Pd"], "r²SCAN+rVV10 with spin–orbit coupling": ["0.08 (×2): filled", "0.53 (×2): empty"]}, "nearest_atoms": ["Se 2.09 0.72 -0.55", "Se -2.09 -0.72 0.56", "Se -0.57 2.15 0.52", "Se 0.57 -2.15 -0.52", "Se -3.40 0.65 -0.83", "Se 3.40 -0.65 0.83"], "next_states_found": [{"higher_by_eV": {"HSE06": 0.04}, "net_spin_μB": 0, "structure": "A site of Pd is empty, and around it Se–Se is 3.10 (×2) and 3.19 (×2) Å, against 3.33 and 3.55 Å in the perfect sheet. The sheet bends by 0.2 Å across the cell."}, {"higher_by_eV": {"HSE06": 0.11}, "net_spin_μB": 2, "structure": "A site of Pd is empty, and around it Se–Se is 3.25 (×2) and 3.40 (×2) Å, against 3.33 and 3.55 Å in the perfect sheet."}]}, {"charge": -1, "method": "HSE06", "net_spin_μB": 1, "structure": "A site of Pd is empty, and around it Se–Se is 3.18 (×2) and 3.35 (×2) Å, against 3.33 and 3.55 Å in the perfect sheet. The sheet bends by 0.2 Å across the cell.", "largest_moments_μB": ["Se 0.21", "Se 0.21", "Se 0.17", "Se 0.17"], "one_electron_levels_in_the_gap_eV": {"HSE06": ["0.12 (×2): up, filled, 76% on Se, 24% on Pd", "0.20: up, filled, 77% on Se, 23% on Pd", "0.66: up, filled, 85% on Se, 15% on Pd", "0.24: down, filled, 78% on Se, 22% on Pd", "0.43: down, filled, 81% on Se, 19% on Pd", "0.55: down, filled, 81% on Se, 19% on Pd", "1.37: down, empty, 84% on Se, 16% on Pd"], "r²SCAN+rVV10 with spin–orbit coupling": ["0.10: filled", "0.16 (×2): filled", "0.21: filled", "0.30: filled", "0.38: filled", "0.61: filled", "0.92: empty"]}, "charge_correction_eV": 0.67, "nearest_atoms": ["Se 0.64 -2.11 -0.46", "Se -0.65 2.11 0.46", "Se 2.18 0.68 -0.64", "Se -2.18 -0.68 0.64", "Se -3.46 0.64 -0.82", "Se 3.46 -0.64 0.82", "Se 0.65 3.61 -0.82", "Se -0.65 -3.61 0.82"]}, {"charge": -2, "method": "HSE06", "net_spin_μB": 0, "structure": "A site of Pd is empty, and around it Se–Se is 3.39 (×2) and 3.63 (×2) Å, against 3.33 and 3.55 Å in the perfect sheet. The sheet bends by 0.4 Å across the cell.", "one_electron_levels_in_the_gap_eV": {"HSE06": ["0.50 (×2): filled, 80% on Se, 20% on Pd", "0.72: filled, 83% on Se, 17% on Pd", "0.91: filled, 85% on Se, 15% on Pd"], "r²SCAN+rVV10 with spin–orbit coupling": ["0.42 (×4): filled", "0.63 (×2): filled", "0.78 (×2): filled"]}, "charge_correction_eV": 2.7, "nearest_atoms": ["Se 0.60 -2.05 -0.35", "Se -0.60 2.05 0.35", "Se 2.41 0.70 -1.16", "Se -2.41 -0.70 1.16", "Se 3.45 -0.56 0.52", "Se -3.45 0.56 -0.51", "Se -0.62 -3.58 0.97", "Se 0.62 3.59 -0.97"]}], "run_times": ["r²SCAN+rVV10 single point in our DFT code (48 atoms): 26 s on 4 vCPUs (AMD EPYC).", "r²SCAN+rVV10 rough relaxations of the search, up to eight in turn, in our DFT code, 17 runs (47 atoms): 43 to 2,039 s each on 4 vCPUs (AMD EPYC, Intel Xeon).", "relaxations with a learned potential, and not DFT (47 atoms): 11 s on one shared H100.", "relaxations with the learned potential PET-MAD, and not DFT (47 atoms): 84 s on 16 vCPUs (Intel Xeon).", "r²SCAN+rVV10 single point in our DFT code, 6 runs (71 to 72 atoms): 30 to 71 s each on 16 vCPUs (AMD EPYC).", "r²SCAN+rVV10 relaxation in our DFT code, 10 runs (71 atoms): 80 to 450 s each on 16 vCPUs (AMD EPYC, Intel Xeon).", "HSE06 single point in our DFT code (72 atoms): 16 s on one H200.", "HSE06 relaxation in our DFT code, 11 runs (71 atoms): 13 to 38 s each on one H200.", "HSE06 relaxation in our DFT code (71 atoms): 19 s on one H100.", "HSE06 search for a lower electronic state in our DFT code, 4 runs (71 atoms): 26 to 36 s each on one H200.", "r²SCAN+rVV10 search for a lower electronic state in our DFT code, 4 runs (71 atoms): 162 to 361 s each on 16 vCPUs (AMD EPYC).", "screened hybrid single point in our DFT code (72 atoms): 26 s on one H200.", "screened hybrid single point with a search for a lower electronic state in our DFT code, 4 runs (71 atoms): 41 to 79 s each on one H200.", "rev-vdW-DF2 single point in our DFT code (72 atoms): 23 s on 16 vCPUs (AMD EPYC).", "rev-vdW-DF2 relaxation with a search for a lower electronic state in our DFT code, 4 runs (71 atoms): 63 to 183 s each on 16 vCPUs (AMD EPYC).", "r²SCAN+rVV10 spin–orbit single point in our DFT code (72 atoms): 11 s on one H200.", "r²SCAN+rVV10 spin–orbit single point with a search for a lower electronic state in our DFT code, 4 runs (71 atoms): 17 to 28 s each on one H200."]}